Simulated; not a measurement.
{"step": "SiHF2* → SiF2* + H*", "face": "MnP-type RhSi(011)", "about": "Part of a network of reactions for the thermal atomic layer deposition of RhSi on itself. The slab was cut from the crystal at rev-vdW-DF2's lattice (a = 5.570, b = 3.107, c = 6.393 Å), and is 7.0 Å thick, with its lowest 50% of atoms held and Si outermost. In rev-vdW-DF2 it had the lowest surface energy of 38 endings of 9 low-index faces that aren't polar, each in its smallest cell, at chemical potentials midway between those of the film's equilibria with its two neighbouring solids. In rev-vdW-DF2's tests of this slab with Cl, CO and an adatom, a finer k-mesh than the energies' moved an energy of adsorption by up to 0.02 eV (1.2%), and more held layers by 0.05 eV (3.8%), where the percentages are of those energies' mean size. The film is taken to be this form of the crystal, though it may grow in another, or be amorphous.", "method": "Plane-wave PAW DFT in our DFT code. rev-vdW-DF2 made the structures and vibrations, from starts that learned potentials proposed, and r²SCAN+rVV10, optB88-vdW and RPBE are single points on those structures. optB88-vdW is close kin to rev-vdW-DF2, so their agreement shows little, and RPBE has no dispersion, so it binds large fragments too weakly. A star marks what is adsorbed. Each fragment is alone in its cell on a clean face, where a film that grows is crowded and rough. Energies are electronic, with no zero-point energy unless they say so. The slab is Rh48Si48, with its lowest 48 atoms held, in a cell of 1.58 nm² by 22.5 Å, with a dipole correction. Its k-mesh is 2×2 shifted for structures and 2×2 shifted for energies, which are extrapolated from a Gaussian smearing of 0.2 eV. Each energy had a search for lower electronic states. rev-vdW-DF2's also tested for a magnet, and the other methods have spin only where it found one. Wavenumbers are with the slab held still, so by the reduced mass the stretch of a bond to one of its atoms is too low, by up to about half where that atom is much the lighter. Reactants and products are each at their lowest found, and apart, from runs that aren't among those timed here. Atoms count as bonded within 1.22 times the sum of their covalent radii plus 0.1 Å, and hollows of different stacking aren't told apart.", "search": "The learned potential PET-MAD began 18 scans and 40 guesses with the bonds half made, and refined the lowest, which it also tried at 24 other places. Another learned potential climbed from 32 copies of the lowest tops. DFT tried 3 of the lowest paths, and a lower one may exist. Moves between sites and conformers are taken to be faster than the step. One calculator jumped between all these structures, which is the likely cause of any warning on its trajectory's energy.", "known_errors": ["Against 15 barriers of small molecules on Ru, Rh, Ir and NiAl, derived from measurements (three are those of functionals that match molecular beams, one of them RPBE), the mean absolute error was 0.41 eV (46% of the mean size) in rev-vdW-DF2, 0.50 (55%) in r²SCAN+rVV10, 0.35 (39%) in optB88-vdW and 0.16 (18%) in RPBE. On average rev-vdW-DF2 put the 7 from the gas 0.56 eV (77%) too low, the 5 splittings on the surface 0.29 eV (31%) too low and the 3 recombinations 0.28 eV (22%) too high. In rev-vdW-DF2, 29 differences between them of over 0.2 eV (0.87 on average) were 58% off, and 86% had the right sign. So rev-vdW-DF2 missed our pass mark (0.2 eV and 25%, with differences under 50% off and 85% right in sign). RPBE met it. Trends between faces are barely tested. No measured case had a halogen, a precursor or a large ligand, or was on Mo or a silicide.", "A random 162 steps were searched again on PET-MAD alone, about three times as hard and from another seed. In rev-vdW-DF2 its top was over 0.1 eV lower (about 14% of a typical barrier) in 24, and that much higher in 11. Only 10 of the lower ones were converged saddles that lead to the products, and those were at most 0.5 eV lower.", "As a test of the program alone, VASP made r²SCAN+rVV10 single points on the same structures for 1099 steps of smaller fragments without spin. Its barriers differed from our DFT code's by a mean 0.004 eV (0.6% of their mean size), and by at most 0.03."], "outcome": "The top is a saddle that was converged on DFT's forces, with a negative curvature along its mode. DFT relaxations from its two sides gave the structures before and after it. Those could stop at 0.05 eV/Å, so either may be a shelf and no true minimum.", "top_above_the_reactants_eV": {"rev-vdW-DF2": 0.26, "r²SCAN+rVV10": 0.29, "optB88-vdW": 0.28, "RPBE": 0.26, "range": "0.03 eV, 11% of their mean size (0.03 eV without RPBE)"}, "reaction_energy_eV": {"rev-vdW-DF2": -0.21, "r²SCAN+rVV10": -0.23, "optB88-vdW": -0.25, "RPBE": -0.22, "range": "0.04 eV, 18% of their mean size (0.04 eV without RPBE)", "signs": "agree"}, "rates": {"about": "By transition-state theory, at kT/h over the highest in free energy of the top and the two sides, with no tunnelling, diffusion or count of equivalent paths. Where two fragments meet, a constant is per site, and is to be multiplied by both coverages. The adsorbate's atoms vibrate harmonically on a rigid slab, with imaginary modes and those under 50 cm⁻¹ raised to that, which understates the entropy of what is loosely bound.", "°C": [200, 300, 400], "forward": {"rev-vdW-DF2_zero_point_change_to_the_top_eV": -0.07, "rev-vdW-DF2_prefactor_over_the_top_at_300_°C_per_s": "1.2e+13", "log10_rate_constant_per_s": {"rev-vdW-DF2": [11.0, 11.4, 11.7], "r²SCAN+rVV10": [10.6, 11.1, 11.5], "optB88-vdW": [10.8, 11.2, 11.6], "RPBE": [11.0, 11.4, 11.7], "range": [0.4, 0.3, 0.2], "range_without_RPBE": [0.4, 0.3, 0.2]}}, "backward": {"rev-vdW-DF2_zero_point_change_to_the_top_eV": -0.07, "rev-vdW-DF2_prefactor_over_the_top_at_300_°C_per_s": "8.1e+12", "log10_rate_constant_per_s": {"rev-vdW-DF2": [8.6, 9.4, 9.9], "r²SCAN+rVV10": [8.0, 8.9, 9.5], "optB88-vdW": [7.9, 8.9, 9.5], "RPBE": [8.4, 9.2, 9.8], "range": [0.7, 0.5, 0.4], "range_without_RPBE": [0.7, 0.5, 0.4]}}}, "in_rev-vdW-DF2": {"apart": {"SiHF2*": "Si to 2 Rh; H to 1 Rh", "SiF2*": "Si to 2 Rh", "H*": "H to 1 Si"}, "along_the_path": {"before": {"eV_against_the_top_on_the_structures_mesh": -0.26, "parting_Si2–H3_Å": 1.68, "bonded": "Si to 2 Rh; H to 1 Rh"}, "top": {"eV_against_the_top_on_the_structures_mesh": 0.0, "parting_Si2–H3_Å": 2.4, "bonded": "Si to 2 Rh; H to 1 Rh"}, "after": {"eV_against_the_top_on_the_structures_mesh": -0.05, "parting_Si2–H3_Å": 2.65, "bonded": "Si to 2 Rh; H to 2 Rh"}}, "at_the_top": {"bonds_to_the_slab_Å": {"Si2–Rh(s)": [2.31, 2.34], "H3–Rh(s)": [1.68]}, "own_bonds_Å": {"F1–Si2": 1.61, "Si2–F4": 1.61}, "bader_charge_e": 0.29, "bader_charges_e": {"F1": -0.86, "Si2": 2.15, "H3": -0.14, "F4": -0.86}, "work_function_eV": {"clean": 4.84, "with_it": 5.04}, "d_band_centre_of_the_bonded_atoms_when_clean_eV": -2.06, "largest_move_of_a_slab_atom_Å": 0.29, "wavenumbers_cm-1": "338i 51 105 121 185 208 296 378 410 817 843 1585", "structure_Å": "F1 0.00 0.00 2.51; Si2 0.94 0.72 1.41; H3 1.36 -1.59 0.88; F4 1.80 1.72 2.33; Rh(s) 0.02 1.43 -0.59; Rh(s) 2.02 -0.54 -0.25"}}, "run_times": ["a search for a fragment's poses with the learned potential PET-MAD (100 atoms): 439 s on 16 vCPUs (AMD EPYC).", "a search for a step's saddles with the learned potential PET-MAD (100 atoms): 1,099 s on 16 vCPUs (AMD EPYC).", "rev-vdW-DF2 search for a saddle and its ends in our DFT code, with the learned potential PET-MAD choosing the steps (100 atoms): 1,297 s on 16 vCPUs (Intel Xeon).", "rev-vdW-DF2 relaxation of a slab in our DFT code (96 atoms): 34 s on 16 vCPUs (AMD EPYC).", "rev-vdW-DF2 single point on a slab in our DFT code, with a search for lower electronic states, 3 runs (96 to 100 atoms): 20 to 224 s each on 16 vCPUs (AMD EPYC).", "r²SCAN+rVV10 single point on a slab in our DFT code, with a search for lower electronic states, 2 runs (96 to 100 atoms): 98 to 149 s each on 16 vCPUs (AMD EPYC).", "optB88-vdW single point on a slab in our DFT code, with a search for lower electronic states, 2 runs (96 to 100 atoms): 34 to 66 s each on 16 vCPUs (AMD EPYC).", "RPBE single point on a slab in our DFT code, with a search for lower electronic states, 2 runs (96 to 100 atoms): 19 to 34 s each on 16 vCPUs (AMD EPYC, Intel Xeon).", "searches for saddles and their ends with a learned potential, and not DFT (100 atoms): 12 s on one shared H100.", "rev-vdW-DF2 force constants of an adsorbate by finite differences in our DFT code (100 atoms): 974 s on 16 vCPUs (Intel Xeon)."]}